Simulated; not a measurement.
{"formula": "AgPH2S4", "space_group": "P1", "property": "electric field gradients and quadrupole couplings", "method": {"name": "r²SCAN", "program": "dft", "known_error": "In our tests on 74 crystals, 83 quadrupole couplings of various elements lay typically 10% from the measured ones, and within 25% four times in five, though small ones can be far off."}, "notes": ["The gradients are for atoms at rest. Vzz is the tensor's principal value of largest size. A coupling is the size of eQVzz/h, for the isotope's tabulated quadrupole moment Q (Stone, IAEA, INDC(NDS)-0833, 2021). A site's number counts its element's sites in the structure's order.", "Our tests had no ²H.", "The remaining notes are on the crystal's structure and ground state.", "r²SCAN puts Cu's and Ag's filled d levels too high, so such a compound's gap is typically 0.6 to 1.1 eV too narrow, and can close."], "caution": "The crystal's structure or ground state is in some doubt; see the notes after the results.", "structure": {"cell": {"a": 6.367, "b": 5.809, "c": 5.716, "alpha": 91.73, "beta": 64.24, "gamma": 63.61}, "sites": [["Ag", "1a", 0, 0, 0], ["P", "1a", 0.5109, 0.2347, 0.7853], ["H", "1a", 0.1405, 0.4556, 0.6301], ["H", "1a", 0.5981, 0.8411, 0.434], ["S", "1a", 0.3064, 0.5388, 0.6352], ["S", "1a", 0.2681, 0.17, 0.0988], ["S", "1a", 0.7855, 0.8835, 0.4465], ["S", "1a", 0.7437, 0.3512, 0.8295]], "relaxed_in": "r²SCAN", "starting_structure": "a calculated one from the Alexandria database"}, "values": {"sites": {"Ag": {"Vzz_1e21_V_per_m2": -4.14, "asymmetry": 0.67}, "P": {"Vzz_1e21_V_per_m2": -5.08, "asymmetry": 0.66}, "H1": {"Vzz_1e21_V_per_m2": 1.99, "asymmetry": 0.12, "isotope": "2H", "quadrupole_coupling_size_MHz": 0.138, "highest_NQR_line_MHz": 0.107}, "H2": {"Vzz_1e21_V_per_m2": 2.08, "asymmetry": 0.12, "isotope": "2H", "quadrupole_coupling_size_MHz": 0.143, "highest_NQR_line_MHz": 0.112}, "S1": {"Vzz_1e21_V_per_m2": -19.3, "asymmetry": 0.59, "Vzz_axis": "at 85° to the line to its nearest atom, an H", "isotope": "33S", "quadrupole_coupling_size_MHz": 32.4, "highest_NQR_line_MHz": 17.1}, "S2": {"Vzz_1e21_V_per_m2": 18.7, "asymmetry": 0.3, "Vzz_axis": "towards a neighbouring P", "isotope": "33S", "quadrupole_coupling_size_MHz": 31.4, "highest_NQR_line_MHz": 15.9}, "S3": {"Vzz_1e21_V_per_m2": -19.5, "asymmetry": 0.6, "Vzz_axis": "at 86° to the line to its nearest atom, an H", "isotope": "33S", "quadrupole_coupling_size_MHz": 32.7, "highest_NQR_line_MHz": 17.3}, "S4": {"Vzz_1e21_V_per_m2": 18.7, "asymmetry": 0.4, "Vzz_axis": "towards a neighbouring P", "isotope": "33S", "quadrupole_coupling_size_MHz": 31.3, "highest_NQR_line_MHz": 16.1}}}, "ground_state": {"method": "r²SCAN", "program": "dft", "energy_above_hull_meV_per_atom": 17, "magnetic_order": "none"}, "notes_on_the_results": {"notes": ["By Löwdin's projections, S1's p orbital along the axis of Vzz holds 1.85 electrons, and the two across it 1.29 each on average; S2's p orbital along the axis of Vzz holds 1.17 electrons, and the two across it 1.74 each on average; S3's p orbital along the axis of Vzz holds 1.85 electrons, and the two across it 1.28 each on average. These counts move charge from anions to cations, so they compare only between sites with like neighbours, and to about 0.03 electron. In our tests such counts followed large changes of a gradient, but not always those of about 10%.", "The remaining notes are on the crystal's structure and ground state.", "The crystal's relaxation moved far from the starting structure."]}, "run_times": {"this_property": ["r²SCAN single point with electric field gradients (8 atoms, 294 k-points): 16 s on 16 vCPUs (Intel Xeon).", "r²SCAN single point (8 atoms, 294 k-points): 15 s on 16 vCPUs (Intel Xeon).", "Together these used 8.3 vCPU-minutes."]}}